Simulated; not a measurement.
{"formula": "C7H12Li2O11S", "space_group": "P-1", "property": "relaxed structure and formation energy", "method": {"name": "r²SCAN+rVV10", "program": "dft", "known_error": "On molecular and organic crystals with hydrogen in our tests, none with a Hubbard U, it put 14 formation energies 0.1 eV per atom below their measured enthalpies, and made volumes 5% too small, on average. Its competing phases and elements may have used any of our builds. Put on one zero, their energies agreed within 0.13 meV per atom in nine of ten, but about one magnetic run in fifty ended in another state."}, "notes": ["The hull is built from a list of measured and predicted phases of these elements, in the same method. Most of those were relaxed by a learned potential and then loosely by DFT, which in a few left the potential's cell as it was.", "The formation energy leaves out zero-point energy, which matters with so much hydrogen.", "An organic compound can lie far above the hull and still keep, since its bonds change only over high barriers.", "The groups are judged by their atoms' distances, and leave out bonds to metals.", "A label such as Li1 counts that element's sites, in the structure's order.", "The formation energy is relative to bcc Li, H₂ molecules, graphite, O₂ molecules and orthorhombic S₈.", "Our list of phases has no other structure of this formula, so none was compared.", "The gap in r²SCAN+rVV10 is typically 20 to 30% too narrow, by our tests."], "structure": {"cell": {"a": 7.455, "b": 7.765, "c": 11.476, "alpha": 100.93, "beta": 92.53, "gamma": 116.62}, "sites": [["Li", "2i", 0.0277, 0.4724, 0.1964], ["Li", "2i", 0.0408, 0.9047, 0.8504], ["H", "2i", 0.0873, 0.267, -0.0122], ["H", "2i", 0.1226, 0.4275, 0.6051], ["H", "2i", 0.2249, 0.6428, 0.9965], ["H", "2i", 0.2762, 0.3861, 0.0902], ["H", "2i", 0.2601, 0.0678, 0.7019], ["H", "2i", 0.3085, 0.5583, 0.8902], ["H", "2i", 0.3583, 0.0908, 1.0111], ["H", "2i", 0.407, 0.0066, 0.89], ["H", "2i", 0.36, 0.5626, 0.4131], ["H", "2i", 0.4328, 0.3262, 0.8874], ["H", "2i", 0.4945, 0.2568, 0.3888], ["H", "2i", 0.4829, 0.419, 0.7771], ["C", "2i", 0.0316, 0.2982, 0.4087], ["C", "2i", 0.1057, 0.8169, 0.4097], ["C", "2i", 0.1131, 0.8555, 0.5351], ["C", "2i", 0.248, 0.963, 0.3599], ["C", "2i", 0.2561, 0.0385, 0.6055], ["C", "2i", 0.3892, 0.1457, 0.4307], ["C", "2i", 0.3918, 0.1847, 0.5547], ["O", "2i", 0.0086, 0.2762, 0.2968], ["O", "2i", 0.0338, 0.3554, 0.6623], ["O", "2i", 0.0434, 0.8994, 0.1548], ["O", "2i", 0.1276, 0.3028, 0.0744], ["O", "2i", 0.1761, 0.4506, 0.4789], ["O", "2i", 0.2391, 0.7231, 0.1656], ["O", "2i", 0.219, 0.6178, 0.91], ["O", "2i", 0.3275, 0.0701, 0.9245], ["O", "2i", 0.4119, 0.0762, 0.1736], ["O", "2i", 0.4715, 0.4503, 0.8627], ["O", "2i", 0.4784, 0.6373, 0.3724], ["S", "2i", 0.2368, 0.9133, 0.2032]], "relaxed_in": "r²SCAN+rVV10", "before_relaxation": {"source": "a measured one from the Crystallography Open Database", "space_group": "P-1", "cell": {"a": 7.654, "b": 7.991, "c": 11.596, "alpha": 100.74, "beta": 92.23, "gamma": 117.66}, "sites": [["Li", "2i", 0.0221, 0.4746, 0.1994], ["Li", "2i", 0.0369, 0.902, 0.845], ["H", "2i", 0.082, 0.267, 0.0024], ["H", "2i", 0.1134, 0.4243, 0.6227], ["H", "2i", 0.233, 0.651, 0.9808], ["H", "2i", 0.2467, 0.371, 0.09], ["H", "2i", 0.2581, 0.0526, 0.6825], ["H", "2i", 0.295, 0.566, 0.887], ["H", "2i", 0.344, 0.071, 0.9919], ["H", "2i", 0.38, 0.012, 0.879], ["H", "2i", 0.3886, 0.5951, 0.4117], ["H", "2i", 0.446, 0.348, 0.881], ["H", "2i", 0.4732, 0.2284, 0.3921], ["H", "2i", 0.479, 0.432, 0.7833], ["C", "2i", 0.0338, 0.3016, 0.4113], ["C", "2i", 0.1018, 0.8149, 0.4082], ["C", "2i", 0.1101, 0.8515, 0.532], ["C", "2i", 0.2433, 0.9577, 0.3581], ["C", "2i", 0.2522, 0.029, 0.6005], ["C", "2i", 0.3822, 0.1344, 0.4272], ["C", "2i", 0.3867, 0.1731, 0.5498], ["O", "2i", 0.007, 0.2778, 0.3005], ["O", "2i", 0.0388, 0.3559, 0.6633], ["O", "2i", 0.0472, 0.9064, 0.1558], ["O", "2i", 0.1204, 0.3049, 0.0768], ["O", "2i", 0.1757, 0.4497, 0.4789], ["O", "2i", 0.2241, 0.7246, 0.1626], ["O", "2i", 0.2261, 0.6227, 0.9059], ["O", "2i", 0.3193, 0.0644, 0.9184], ["O", "2i", 0.4078, 0.069, 0.1747], ["O", "2i", 0.4749, 0.4518, 0.8575], ["O", "2i", 0.4811, 0.6545, 0.3768], ["S", "2i", 0.2311, 0.9116, 0.2025]]}}, "values": {"formation_energy_eV_per_atom": -0.99, "energy_above_hull_meV_per_atom": 97, "cohesive_energy_eV_per_atom": 4.62, "band_gap_eV": 2.91, "gap_is_direct": false, "least_direct_gap_eV": 2.95, "density_g_per_cm3": 1.83, "volume_Å3_per_atom": 8.74, "magnetic_order": "none", "covalent_groups_of_non_metals_per_formula_unit": {"H2O": 4, "C7H4O7S": 1}, "dimensions_of_bonding": 1, "is_polar": false, "nearest_neighbours_Å": {"H–O": 0.97, "H–C": 1.08, "C–O": 1.26, "C–C": 1.39, "O–S": 1.46, "Li–O": 1.88}, "neighbours": {"Li1": "5 O at 1.92 to 2.13 Å", "Li2": "4 O at 1.88 to 1.98 Å [LiO₄ tetrahedron, angles 92 to 117°]", "H1, H3, H6, H7, H8, H10 and H12": "1 O at 0.97 to 0.98 Å, facing 1 O at 1.76 to 1.93 Å (O–H···O 155 to 177°)", "H2, H4 and H9": "1 O at 0.99 to 1.01 Å, facing 1 O at 1.54 to 1.72 Å (O–H···O 153 to 179°)", "H5 and H11": "1 C at 1.08 Å", "C1": "2 O at 1.26 and 1.28 Å (123° apart) and 1 C at 1.48 Å", "C2 and C7": "1 O at 1.35 to 1.36 Å and 2 C at 1.39 to 1.41 Å", "C3": "3 C (1 at 1.39, 1 at 1.41 and 1 at 1.48 Å)", "C4": "2 C at 1.39 and 1.40 Å (122° apart) and 1 S at 1.76 Å", "C5 and C6": "1 H at 1.08 Å and 2 C at 1.39 to 1.40 Å (C–C–C 120 to 121°)", "O1": "1 C at 1.26 Å and 2 Li at 1.88 and 2.04 Å", "O2": "1 H at 1.01 Å, 1 C at 1.35 Å and 1 Li at 2.10 Å", "O3 and O6": "1 S at 1.47 Å and 1 Li at 1.90 to 1.99 Å", "O4": "2 H at 0.97 and 0.99 Å (107° apart) and 2 Li at 1.93 and 2.13 Å (Li–O–Li 82°)", "O5": "1 C at 1.28 Å", "O7 and O8": "2 H at 0.97 to 0.98 Å (105 to 106° apart) and 1 Li at 1.92 to 1.98 Å", "O9": "1 S at 1.46 Å", "O10": "2 H at 0.98 Å (105° apart)", "O11": "1 H at 1.01 Å and 1 C at 1.36 Å", "S": "3 O (1 at 1.46 and 2 at 1.47 Å) and 1 C at 1.76 Å"}, "shortest_distances_of_other_pairs_Å": {"Li–Li": 2.68}, "lowest_mixture_of_other_formulas": [{"formula": "H2O", "space_group": "R-3", "share_of_atoms": 0.455, "formation_energy_eV_per_atom": -1.067, "structure_is_from": "the Materials Project"}, {"formula": "Li2SO4·H2O", "space_group": "P2_1", "share_of_atoms": 0.303, "formation_energy_eV_per_atom": -1.777, "structure_is_from": "the Materials Project"}, {"formula": "C", "share_of_atoms": 0.197}, {"formula": "CO2", "space_group": "Pa-3", "share_of_atoms": 0.045, "formation_energy_eV_per_atom": -1.384, "structure_is_from": "the Materials Project"}], "energy_above_that_mixture_meV_per_atom": 97}, "measured": ["Measured at 295 K: a = 7.654 Å, b = 7.991 Å, c = 11.596 Å, α = 100.74°, β = 92.23° and γ = 117.66° (Ge et al., CrystEngComm, 2018; COD 7230511). The relaxed volume is 5.6% smaller. In the measured cell, the relaxed fractional coordinates put every atom but H within 0.13 Å of its measured place, and every H within 0.27 Å. A measured place of H is often rough, above all where it was found with X-rays, which hardly see H and put it too near the atom that it is bonded to."], "notes_on_the_results": {"notes": ["DFT reaches this structure both by itself and after a learned potential has taken the relaxation's first steps. No distortion of lower symmetry was looked for, except any that an order of spins or orbitals brings, so the crystal may be unstable against one.", "Its volume ends 6% smaller than in the measured structure from which it began. The calculation leaves out thermal and zero-point expansion.", "Through its 5 O, Li1 shares an edge with 1 Li, and a corner with 1 S. Through its 4 O, Li2 shares an edge with 1 Li, and a corner with 1 S. Through its 3 O, S shares corners with 2 Li. That count leaves out C.", "The strongest bonds, judged by their lengths, form chains and separate H₂O groups, and the shortest contact between those is H–O at 1.57 Å. That joins two of one kind of part, and not parts of different kinds. Between atoms other than H it is O–O at 2.58 Å.", "No moments survive from a start with parallel spins.", "The band gap is indirect, from the zone-boundary point k = (0.5, −0.5, 0) to a point near k = (0.23, 0.21, 0). The least direct gap lies at a point near k = (−0.06, 0.33, 0.06). Here k is in the reciprocal axes of the conventional cell."]}, "run_times": {"relaxation_and_ground_state": ["The learned potential PET-MAD, first guess at the structure, which DFT may not use (66 atoms): 43 s on 4 vCPUs (AMD EPYC).", "r²SCAN+rVV10 single point, 2 runs (66 atoms, 18 k-points, spin-polarised): 18 to 24 s each on 16 vCPUs (AMD EPYC).", "r²SCAN+rVV10 relaxation, 3 runs (66 atoms): from 29 s (12 k-points, 11 steps) to 35 s (75 k-points, 2 steps) on 16 vCPUs (AMD EPYC), summing to 94 s.", "r²SCAN+rVV10 single point with band energies, 2 runs (66 atoms, 18 k-points): 26 s (bands at 61 k-points) and 32 s (bands at 90 k-points) on 16 vCPUs (AMD EPYC).", "Together these used 55 vCPU-minutes."]}}